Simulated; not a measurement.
{"formula": "Fe3Ni7", "space_group": "C2/m", "property": "magnetic moments under pressure", "method": {"name": "r²SCAN, from cells of slightly less and more volume with the shape and atoms relaxed, at 0 K", "program": "dft", "known_error": "In our tests of r²SCAN on three strongly magnetic metals, the net moment's fall with pressure was within 12% of the measured one in two of them, but three times too small in YFe₂, and in 29 crystals whose d ln m/d ln V was 1 or more, another meta-GGA found no magnetic order in half, and typically differed by a factor of two in the rest."}, "notes": ["The remaining notes are on the crystal's structure and ground state.", "r²SCAN puts the magnetic metals Cr, Fe and Co too low in energy beside many of their compounds, so one that has been made can seem unstable, most of all where that element is among its competing phases.", "r²SCAN can give a metal moments that are too large, or that the real one lacks, and can choose the wrong order."], "structure": {"cell": {"a": 12.756, "b": 3.531, "c": 4.97, "beta": 102.17}, "sites": [["Fe", "2a", 0, 0, 0], ["Fe", "4i", 0.1968, 0, 0.6117], ["Ni", "2c", 0, 0, 0.5], ["Ni", "4i", 0.2003, 0, 0.1079], ["Ni", "4i", 0.3993, 0, 0.6935], ["Ni", "4i", 0.4014, 0, 0.1967]], "relaxed_in": "r²SCAN", "starting_structure": "a calculated one from the Alexandria database"}, "values": {"log_moment_slope_with_log_volume": 0.5, "hydrostatic_bulk_modulus_GPa": 205}, "ground_state": {"method": "r²SCAN", "program": "dft", "energy_above_hull_meV_per_atom": 14, "magnetic_order": "ferromagnetic"}, "notes_on_the_results": {"notes": ["With 2% less and more volume (steps of 0.02 in ln V), and the shape and atoms relaxed, in the same magnetic order, the pressure changes by +4.30 and −3.91 GPa, which is a bulk modulus of 205 GPa. Each 1% of volume changes a by 0.35%, b by 0.35% and c by 0.32%, and the angles too.", "The integral of the spin density's size, which is 1.64 μB per atom, changes by −1.00% when squeezed and by +1.00% when stretched, so d ln m/d ln V is 0.50. The net moment changes by −0.113 and +0.113 μB per formula unit."]}, "run_times": {"this_property": ["r²SCAN relaxation in a fixed cell, 9 runs (10 atoms, 864 k-points, spin-polarised): from 46 s (2 steps) to 72 s (3 steps) on 16 vCPUs (AMD EPYC), summing to 8.7 min."]}}